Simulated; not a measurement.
{"formula": "NdNbO4", "space_group": "C2/c", "property": "surface energy and band edges", "of": {"face": "(1 1 -1)", "termination": "O, with Nd at 0.15 Å beneath it as cut"}, "method": {"name": "r²SCAN on a slab, with HSE06 for the band edges that are marked so", "program": "our DFT code", "known_error": "In our tests on ten faces, ionisation energies were on average 0.4 eV off in HSE06 and 0.8 in r²SCAN, and up to 1.1 and 1.7 too low (MgO), and seven faces' affinities 0.3 and 0.4 eV off on average, and up to 0.9 and 1.2; the surface energy is untested."}, "notes": ["The cut breaks 17.6 Nd–O (2.42 to 2.47 Å) and 5.9 Nb–O (2.57 Å) bonds per nm², for the two new faces together.", "The band edges leave out the 4f levels of Nd, which may really lie in the gap and set the ionisation energy or the affinity.", "The slab is bare and stoichiometric. A learned potential (PET-OMat) chose its cut and starting positions, from which r²SCAN relaxed it, with its middle held. A reconstruction may have been missed.", "The remaining notes are on the crystal's structure and ground state.", "Nd is calculated as trivalent, with its 4f electrons held in the core, so their moment and levels are left out. Its PAW file is pslibrary's, regenerated with an added f projector that was set by agreement with VASP.", "The gap in r²SCAN is usually too narrow, but the 4f levels that are left out, above all Pr's and Tb's, can really lie inside a wide gap, and make the real one narrower still."], "structure": {"cell": {"a": 7.303, "b": 11.363, "c": 5.197, "beta": 131.76}, "sites": [["Nd", "4e", 0, 0.1284, 0.25], ["Nb", "4e", 0, 0.608, 0.25], ["O", "8f", 0.1527, 0.2928, 0.6598], ["O", "8f", 0.2421, 0.4665, 0.1852]], "relaxed_in": "r²SCAN", "starting_structure": "a measured one from the Crystallography Open Database", "slab": {"atoms": 60, "thickness_A": 23.6, "surface_cell": {"a": 5.46, "b": 6.75, "gamma": 112.4}}}, "values": {"surface_energy_J_per_m2": 1.21, "ionisation_energy_eV": 5.61, "electron_affinity_eV": 1.38, "ionisation_energy_hse06_eV": 6.31, "electron_affinity_hse06_eV": 1.02, "gap_at_face_eV": 4.23, "tensile_surface_stress_averaged_over_directions_N_per_m": 0.6, "outer_atoms_move_out_from_slab_middle_A": {"O": 0.09}}, "ground_state": {"method": "r²SCAN", "program": "our DFT code", "energy_above_hull_meV_per_atom": 0, "magnetic_order_without_4f_moments": "none"}, "run_times": {"this_property": ["The learned potential PET-OMat, first guess at the structure, which DFT may not use (12 atoms): 9 s on 4 vCPUs (Intel Xeon).", "The learned potential PET-OMat, screening and relaxations of candidate slabs, 3 runs (at most 128 atoms): from 75 s (1 face) to 13 min (14 faces) on 16 vCPUs, summing to 16 min.", "Our DFT code, r²SCAN relaxation in a fixed cell, 6 runs (cell with vacuum): from 11 s (24 atoms, 12 k-points, 6 steps) to 29 s (60 atoms, 12 k-points, 7 steps) on 16 vCPUs (AMD EPYC), summing to 2.1 min.", "Our DFT code, r²SCAN single point, 7 runs: from 8 s (12 atoms, 60 k-points) to 25 s (36 atoms, 6 k-points, cell with vacuum) on 4 vCPUs (AMD EPYC), summing to 1.9 min.", "Our DFT code, r²SCAN single point, 5 runs (cell with vacuum): from 10 s (36 atoms, 12 k-points) to 24 s (60 atoms, 12 k-points) on 16 vCPUs (AMD EPYC), summing to 80 s.", "Our DFT code, r²SCAN single point with band energies, 3 runs (cell with vacuum): from 25 s (36 atoms, 16 k-points, bands at 38 k-points) to 44 s (60 atoms, 12 k-points, bands at 29 k-points) on 16 vCPUs (AMD EPYC), summing to 1.8 min.", "Our DFT code, r²SCAN single point with band energies, 2 runs (12 atoms, bands at 1 k-point): 5 s (32 k-points) and 6 s (45 k-points) on 4 vCPUs (Intel Xeon).", "Our DFT code, HSE06 single point with band energies (12 atoms, 32 k-points, bands at 3 k-points): 41 s on 16 vCPUs (AMD EPYC).", "Our DFT code, HSE06 single point, 3 runs (cell with vacuum): from 3.4 min (24 atoms, 9 k-points) to 5.0 min (36 atoms, 6 k-points) on 16 vCPUs (AMD EPYC), summing to 13 min.", "Together these used 9.5 vCPU-hours.", "These runs were for 3 cuts of its faces together."]}}